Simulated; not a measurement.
{"formula": "Y3NiIn2Ga3", "space_group": "P-62m", "property": "plasma frequency and Fermi velocity", "method": {"name": "r²SCAN", "program": "The DFT code and BoltzTraP2 26.3.1", "known_error": "In our tests on 28 metals, its plasma frequencies missed the measured ones by 13% in the median and were mostly too high, most of all in the magnets Fe and FeSn, at 1.7 and 2.6 times the measured."}, "notes": ["BoltzTraP2 interpolated the bands from 1540 irreducible k-points. The sums over the Fermi surface are at 300 K, without spin–orbit coupling. The plasma frequency is Drude's, unscreened. All electrons are taken to have one mean free path λ, which isn't calculated. Correlations that make electrons heavier are left out."], "structure": {"cell": {"a": 7.14, "c": 4.316}, "sites": [["Y", "3f", 0.3837, 0, 0], ["Ni", "1a", 0, 0, 0], ["In", "2d", "1/3", "2/3", 0.5], ["Ga", "3g", 0.7763, 0, 0.5]], "relaxed_in": "r²SCAN", "starting_structure": "a calculated one from the Alexandria database"}, "values": {"plasma_frequency_eV": 2.88, "rms_fermi_velocity_1e5_m_per_s": 4.16, "resistivity_times_mean_free_path_1e-16_ohm_m2": 27.8, "lowest_plasma_frequency_eV": 2.12, "highest_plasma_frequency_eV": 3.19, "resistivity_times_mean_free_path_along_best_axis_1e-16_ohm_m2": 24.5, "resistivity_times_mean_free_path_along_worst_axis_1e-16_ohm_m2": 37.9}, "ground_state": {"method": "r²SCAN", "program": "dft", "energy_above_hull_meV_per_atom": 113, "magnetic_order": "none"}, "notes_on_the_results": {"notes": ["The plasma frequency is 3.19 eV in the ab plane and 2.12 along c, with a root mean square of 2.88. On their own k-mesh, these sums have 0.39 states per eV and atom at the Fermi level.", "The resistivity times λ is 24.5 × 10⁻¹⁶ Ω m² in the ab plane and 37.9 along c, with a harmonic mean of 27.8."]}, "run_times": {"this_property": ["r²SCAN single point with band energies, 2 runs (9 atoms, 324 k-points): 34 s (bands at 48 k-points) and 35 s (bands at 96 k-points) on 4 vCPUs (Intel Xeon).", "r²SCAN single point with band energies, 7 runs (9 atoms, 324 k-points): from 11 s (bands at 231 k-points) to 47 s (bands at 320 k-points) on 16 vCPUs, summing to 3.0 min.", "BoltzTraP2, band interpolation and Boltzmann transport, 5 runs (9 atoms, 6 bands): from 4 s (48 irreducible k-points) to 21 s (1,540 irreducible k-points) on 4 vCPUs (AMD EPYC), summing to 41 s.", "Together these used 55 vCPU-minutes."]}}